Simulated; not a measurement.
{"formula": "CdZnSe2", "space_group": "I-42d", "property": "phonon spectrum", "method": {"name": "harmonic phonons by finite displacements in r²SCAN+rVV10", "program": "The DFT code for the forces and phonopy 4.13 for the interpolation, with our own scripts for the force constants and sums", "known_error": "In our tests of r²SCAN on insulators without moments, the highest optical frequency at Γ, without any longitudinal shift, was typically 1.3% from the measured one (91 crystals) and the entropy at 298 K 1.2% (62), with nine in ten within about 6 and 4%, but one soft polar mode was 30% too low."}, "notes": ["The force constants are from frozen waves at 4 distinct wavevectors, on a superlattice that is at least 11 Å across.", "The LO–TO splitting is from Born charges and ε∞ found by perturbation theory with r²SCAN.", "The optical frequencies at Γ are without the shift of the longitudinal modes.", "The sums over the modes are given whether or not the crystal survives to each temperature, and leave out anharmonicity and thermal expansion.", "An instability between the calculated wavevectors could be missed, as could a weak one to a uniform strain.", "The Debye temperature is that of a Debye spectrum with the same mean frequency, and can lie far from the usual one, which rests on the sound waves.", "The dispersion's lines are in the reciprocal axes of the conventional cell, and run from Γ up to the wave that doubles the primitive cell. A point with * is interpolated, which is least sure for the lowest branches, and can make a real mode imaginary. At ζ = 0 the longitudinal modes have their shift for that direction.", "Wavevectors q are in the reciprocal axes of the conventional cell.", "The remaining notes are on the crystal's structure and ground state.", "The gap in r²SCAN+rVV10 is typically 20 to 30% too narrow, by our tests."], "structure": {"cell": {"a": 5.895, "c": 11.604}, "sites": [["Cd", "4a", 0, 0, 0], ["Zn", "4b", 0, 0, 0.5], ["Se", "8d", 0.278, 0.25, 0.125]], "relaxed_in": "r²SCAN+rVV10", "starting_structure": "a calculated one from the Alexandria database"}, "values": {"has_imaginary_modes": false, "highest_frequency_cm-1": 240, "optical_frequencies_at_gamma_cm-1": [49, 49, 62, 64, 79, 79, 153, 153, 170, 173, 176, 177, 184, 184, 190, 198, 198, 211, 211, 214, 220], "highest_longitudinal_frequency_at_gamma_cm-1": 240, "frequencies_at_zone_boundary_cm-1": {"q = (1/2, 1/2, 0)": [38, 38, 40, 40, 49, 49, 72, 72, 126, 126, 150, 150, 180, 180, 181, 181, 193, 193, 205, 205, 210, 210, 220, 220], "q = (0, 0, 1)": [40, 40, 48, 48, 51, 51, 62, 62, 104, 104, 167, 167, 183, 183, 186, 186, 191, 191, 201, 201, 209, 209, 228, 228], "q = (1/2, 0, 1/2)": [43, 45, 51, 56, 58, 64, 76, 76, 107, 115, 145, 145, 171, 177, 183, 188, 192, 193, 208, 209, 215, 216, 220, 221]}, "dispersion_cm-1": {"(ζ, 0, 0)": {"ζ = 0": [0, 0, 0, 49, 49, 62, 63, 79, 79, 153, 156, 170, 173, 176, 177, 184, 189, 190, 198, 209, 211, 214, 220, 234], "ζ = 1/4*": [27, 31, 50, 50, 54, 63, 63, 76, 78, 144, 146, 164, 172, 178, 183, 186, 188, 188, 203, 210, 213, 213, 219, 231], "ζ = 1/2*": [40, 48, 50, 51, 63, 68, 74, 74, 99, 127, 131, 156, 170, 175, 185, 189, 192, 193, 209, 210, 215, 215, 218, 223], "ζ = 3/4*": [43, 48, 48, 51, 58, 61, 62, 68, 109, 111, 144, 162, 176, 179, 186, 189, 193, 194, 204, 210, 211, 213, 222, 222], "ζ = 1": [40, 40, 48, 48, 51, 51, 62, 62, 104, 104, 167, 167, 183, 183, 186, 186, 191, 191, 201, 201, 209, 209, 228, 228]}, "(ζ, ζ, 0)": {"ζ = 0": [0, 0, 0, 49, 49, 62, 63, 79, 79, 153, 156, 170, 173, 176, 177, 184, 189, 190, 198, 209, 211, 214, 220, 234], "ζ = 1/8*": [17, 24, 38, 49, 53, 62, 63, 78, 78, 148, 150, 167, 174, 177, 180, 185, 187, 190, 201, 208, 213, 213, 219, 232], "ζ = 1/4*": [31, 45, 46, 50, 60, 62, 68, 76, 77, 142, 145, 160, 174, 178, 185, 185, 189, 190, 204, 207, 212, 216, 217, 227], "ζ = 3/8*": [39, 40, 45, 49, 51, 56, 67, 74, 103, 139, 147, 153, 176, 179, 183, 186, 189, 192, 204, 206, 209, 215, 219, 221], "ζ = 1/2": [38, 38, 40, 40, 49, 49, 72, 72, 126, 126, 150, 150, 180, 180, 181, 181, 193, 193, 205, 205, 210, 210, 220, 220]}, "(0, 0, ζ)": {"ζ = 0": [0, 0, 0, 49, 49, 62, 64, 79, 79, 153, 153, 170, 173, 176, 184, 184, 190, 198, 198, 198, 211, 211, 214, 240], "ζ = 1/4*": [14, 14, 27, 49, 49, 61, 63, 76, 76, 156, 156, 161, 174, 177, 183, 183, 194, 198, 199, 199, 211, 211, 214, 239], "ζ = 1/2*": [27, 27, 49, 49, 49, 57, 63, 70, 70, 145, 161, 161, 177, 180, 183, 183, 195, 198, 200, 200, 210, 210, 217, 237], "ζ = 3/4*": [37, 37, 48, 48, 52, 53, 64, 64, 81, 126, 165, 165, 181, 183, 183, 184, 192, 196, 200, 200, 210, 210, 222, 233], "ζ = 1": [40, 40, 48, 48, 51, 51, 62, 62, 104, 104, 167, 167, 183, 183, 186, 186, 191, 191, 201, 201, 209, 209, 228, 228]}}, "density_of_states": {"bin_width_cm-1": 20, "percent_of_modes": [0, 4, 18, 12, 1, 2, 4, 8, 8, 17, 21, 3]}, "mean_frequency_cm-1": 140, "mean_frequency_by_element_cm-1": {"Cd": 101, "Zn": 145, "Se": 156}, "debye_temperature_of_the_mean_frequency_K": 268, "widest_gap_cm-1": 0, "zero_point_energy_meV_per_atom": 26.0, "vibrational_free_energy_meV_per_atom": {"50 K": 25, "100 K": 19, "200 K": -6, "298 K": -41, "600 K": -194, "1000 K": -457}, "vibrational_entropy_J_per_K_mol_atoms": {"50 K": 6.5, "100 K": 16.0, "200 K": 30.1, "298 K": 39.4, "600 K": 56.4, "1000 K": 69.1}, "isochoric_heat_capacity_J_per_K_mol_atoms": {"50 K": 9.6, "100 K": 17.6, "200 K": 22.6, "298 K": 23.8, "600 K": 24.7, "1000 K": 24.8}, "isochoric_specific_heat_at_298_K_J_per_g_K": 0.284, "mean_on_site_force_constant_N_per_m": {"Cd": 92, "Zn": 98, "Se": 131}, "rms_displacement_along_one_axis_at_298_K_Å": {"Cd": 0.133, "Zn": 0.122, "Se": 0.11}, "rms_displacement_along_one_axis_at_0_K_Å": {"Cd": 0.046, "Zn": 0.05, "Se": 0.044}, "rms_displacement_by_axis_at_298_K_Å": {"Cd": {"c": 0.137, "perpendicular to c": 0.131}, "Zn": {"c": 0.12, "perpendicular to c": 0.123}, "Se": {"c": 0.111, "perpendicular to c": 0.11}}}, "ground_state": {"method": "r²SCAN+rVV10", "program": "dft", "energy_above_hull_meV_per_atom": 4, "magnetic_order": "none"}, "notes_on_the_results": {"notes": ["The zone's boundary is listed only where a wave doubles the cell. The softest mode there has 58% of its kinetic energy on Cd and 36% on Se. Cd moves furthest.", "The spectrum has no gap wider than 6 cm⁻¹."]}, "run_times": {"this_property": ["r²SCAN+rVV10 single point, 9 runs (8 atoms, 128 k-points): 20 to 37 s each on 4 vCPUs (AMD EPYC), summing to 4.2 min.", "r²SCAN+rVV10 single point, 23 runs (16 atoms, 64 k-points): 13 to 28 s each on 16 vCPUs (AMD EPYC), summing to 7.2 min.", "r²SCAN DFPT permittivity and Born charges with their ground state (8 atoms, 147 k-points, further k-points of its own for the field's response): 32 s on 16 vCPUs (AMD EPYC).", "phonopy, phonon spectrum and thermal properties from given force constants (8 atoms): 2 s on 4 vCPUs (AMD EPYC).", "phonopy, phonon density of states from given force constants (8 atoms): 1 s on 4 vCPUs (Intel Xeon).", "phonopy, phonon dispersion from given force constants (8 atoms): 2 s on 4 vCPUs (Intel Xeon).", "Together these used 2.4 vCPU-hours."]}}